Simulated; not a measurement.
{"formula": "CuAl6(PO4)4(OH)8·4H2O", "space_group": "P-1", "property": "magnetic ground state among collinear orders", "method": {"name": "r²SCAN+U (U = 3 eV on Cu)", "program": "dft", "known_error": "It can choose the wrong order, or give one to a crystal that really has none, and on three antiferromagnets of divalent Cu in our tests, r²SCAN with a U made the strongest coupling 1.3 to 1.9 times the measured one. Its competing phases and elements may have used any of our builds. Put on one zero, their energies agreed within 0.13 meV per atom in nine of ten, but about one magnetic run in fifty ended in another state."}, "notes": ["The moments are spins alone, and a site's is that within a sphere whose radius is about 0.4 of its atom's shortest bond.", "In our tests on ten oxides and oxychlorides of divalent Cu, the gap in r²SCAN with a U missed measured ones by 0.4 eV on average, and was from 1.0 too narrow to 0.4 too wide."], "caution": "Some of these results are doubtful; see the notes after them.", "values": {"magnetic_order": "ferromagnetic", "kind_of_order_is_decided_in_this_method": false, "net_moment_μB_per_formula_unit": 1.0, "magnetisation_T": 0.025, "site_moments_μB": {"Cu": 0.72}}, "structure": {"cell": {"a": 7.403, "b": 7.625, "c": 9.886, "alpha": 68.37, "beta": 69.69, "gamma": 65.15}, "sites": [["Cu", "1a", 0, 0, 0], ["Al", "2i", 0.2446, 0.5019, 0.2429], ["Al", "2i", 0.2446, 0.8155, 0.7262], ["Al", "2i", 0.2866, 0.1751, 0.7514], ["H", "2i", 0.0131, 0.6567, 0.0838], ["H", "2i", 0.1297, 0.9337, 0.2594], ["H", "2i", 0.175, 0.1641, 0.5437], ["H", "2i", 0.1463, 0.151, 0.1771], ["H", "2i", 0.3462, 0.8152, 0.9503], ["H", "2i", 0.3501, 0.8833, 0.4073], ["H", "2i", 0.4052, 0.0839, 0.3317], ["H", "2i", 0.4296, 0.3011, 0.4291], ["P", "2i", 0.1595, 0.6131, 0.5406], ["P", "2i", 0.3499, 0.3854, 0.9434], ["O", "2i", 0.0119, 0.7201, 0.1534], ["O", "2i", 0.0623, 0.0677, 0.2012], ["O", "2i", 0.0659, 0.3648, 0.387], ["O", "2i", 0.1981, 0.6565, 0.3703], ["O", "2i", 0.2148, 0.5898, 0.8665], ["O", "2i", 0.2132, 0.7721, 0.5656], ["O", "2i", 0.235, 0.0752, 0.6278], ["O", "2i", 0.2651, 0.9143, 0.8767], ["O", "2i", 0.2715, 0.3557, 0.1137], ["O", "2i", 0.2993, 0.4031, 0.6044], ["O", "2i", 0.3293, 0.2204, 0.9043], ["O", "2i", 0.4237, 0.6321, 0.0984], ["O", "2i", 0.4248, 0.9565, 0.3156], ["O", "2i", 0.4646, 0.2921, 0.3269]], "relaxed_in": "r²SCAN+U (U = 3 eV on Cu)", "starting_structure": "a measured one from the Crystallography Open Database"}, "ground_state": {"method": "r²SCAN+U", "program": "dft", "energy_above_hull_meV_per_atom": 0}, "notes_on_the_results": {"notes": ["Learned potentials relaxed some other structures of this formula and put them higher, and DFT didn't calculate them, so one may still be lower.", "The magnetic order is undecided, since the lowest states are too close to rank with confidence. One of them has opposed spins and no net moment, and the values are for another. The spins lie 7.4 Å or more apart and hardly couple, so they would be paramagnetic at all but the lowest temperatures.", "This is the lowest state found from nine collinear starts. With the full k-points, and relaxed only where that promised a gain, the best other state, in which the share of Cu–Cu pairs that are opposed is none at 7.40 Å, all at 7.63 Å and none at 9.89 Å, lies within 0.1 meV per Cu of it.", "The electrons with a U may settle in several states, and this is the lowest that a search found in this cell."]}}